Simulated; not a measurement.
{"formula": "Sc3Co2Sn3", "space_group": "Cmcm", "property": "magnetic ground state among collinear orders", "method": {"name": "r²SCAN", "program": "dft", "known_error": "On metals of V to Ni other than oxides and halides in our tests, it told rightly whether a magnet has a net moment or is an antiferromagnet in 82 of 96, made strong magnets' net moments 14% too large on average, and gave moments to 13 of 22 that have no magnetic order. Its competing phases and elements may have used any of our builds. Put on one zero, their energies agreed within 0.13 meV per atom in nine of ten, but about one magnetic run in fifty ended in another state."}, "notes": ["The moments are spins alone, and a site's is that within a sphere whose radius is about 0.4 of its atom's shortest bond.", "A label such as Sc1 counts that element's sites, in the structure's order.", "The values with spin–orbit coupling rest on a further run, with no atom moved and the spins started along c. All the others leave it out.", "r²SCAN puts the magnetic metals Cr, Fe and Co too low in energy beside many of their compounds, so one that has been made can seem unstable, most of all where that element is among its competing phases.", "Plain r²SCAN's moments in the antiferromagnetic metals that we tested were about right where the measured ones are large, but 1 to 2 μB too high where those are about 2 μB or less. Plain r²SCAN also gives moments, small or large, to many metals that have no magnetic order."], "caution": "Some of these results are doubtful; see the notes after them.", "structure": {"cell": {"a": 4.343, "b": 10.328, "c": 13.887}, "sites": [["Sc", "4c", 0, 0.1584, 0.25], ["Sc", "8f", 0, 0.4341, 0.1124], ["Co", "8f", 0, 0.3035, 0.6167], ["Sn", "4c", 0, 0.8653, 0.25], ["Sn", "8f", 0, 0.1373, 0.0356]], "relaxed_in": "r²SCAN", "starting_structure": "a guess, made by putting other elements into a known structure and scaling its cell"}, "values": {"magnetic_order": "antiferromagnetic", "kind_of_order_is_decided_in_this_method": true, "net_moment_μB_per_formula_unit": 0.0, "site_moments_μB": {"Sc1": [0.14, -0.14], "Sc2": [0.07, -0.07], "Co": [1.14, -1.14]}, "with_spin_orbit": {"sizes_of_spin_moments_μB": {"Co": 1.14}}, "without_it_on_the_same_k_points": {"sizes_of_spin_moments_μB": {"Co": 1.14}}, "list_of_orders": [{"order": "the ground state's order (spins opposed in none of the Co–Co pairs at 3.77 Å, all at 3.98 Å and none at 5.16 Å)", "energy_meV_per_magnetic_atom": -25}, {"order": "spins opposed in none of the Co–Co pairs at 3.77 Å, half at 3.98 Å and none at 5.16 Å", "energy_meV_per_magnetic_atom": -24}, {"order": "spins opposed in none of the Co–Co pairs at 3.77 Å, half at 3.98 Å and all at 5.16 Å", "energy_meV_per_magnetic_atom": -23}, {"order": "spins opposed in all of the Co–Co pairs at 3.77 Å, all at 3.98 Å and none at 5.16 Å", "energy_meV_per_magnetic_atom": -19.2}, {"order": "parallel spins (0.4 μB on Co)", "energy_meV_per_magnetic_atom": 0}]}, "ground_state": {"method": "r²SCAN", "program": "dft", "energy_above_hull_meV_per_atom": 64}, "notes_on_the_results": {"notes": ["By their coarse meshes of k-points, the list's energies can be several meV off.", "Spins are parallel out to 3.70 Å, and opposed in all of the Co–Co pairs at 4.05 Å and in none at 4.34 Å. The spins form alternating (100) layers, 2.2 Å apart.", "This is the lowest state found from 15 collinear starts. The list's distances and energies, per Co, are from rougher runs with fewer k-points, on the structure relaxed from parallel spins. With the two compared states relaxed and with the full k-points, this state lies 37 meV per Co below parallel spins. The list leaves out further states, from −18.6 up."]}}